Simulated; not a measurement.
{"place": "3.4 Å from the electrode's outer plane at interface 1, in the monoclinic ZrO₂", "stack": "monoclinic ZrO₂(010) between TiN(001) electrodes", "series": ["N in place of O, in a stack of monoclinic ZrO₂(010) between TiN(001) electrodes, by its depth", "Impurities in place of O at interface 1, in a stack of monoclinic ZrO₂(010) between TiN(001) electrodes, by the element", "N in place of O at the interface, for monoclinic ZrO₂ between electrodes, by the electrode"], "model": "The clean cell has 288 atoms and an area of 108 Å², with sides of 10.7 and 10.8 Å. It repeats the electrode and the oxide with no vacuum, so it's a shorted capacitor with two interfaces, whose outer planes of metal are 21.6 Å apart. The electrode is 5 atomic planes of rock-salt TiN(001). It's strained by +3.3% and −2.3% in the plane, to fit the oxide, which has r²SCAN's lattice. The oxide has its exact formula, with no further oxygen for the electrode. From interface 1 to 2, its planes of 8 cations have 12, 12, 16, 16, 16, 16, 13 and 11 O atoms before, between and after them. The electrode has drawn O outwards, so that the oxide's outer layers are rebuilt and have O vacancies of their own. The learned potential PET-MAD annealed its faces from 2200 K, with springs that kept the electrode whole and the layers from mixing. r²SCAN took the lowest of 3 such stacks, tried 14 local disturbances on it (none of the last round lowered it by over 0.06 eV), and relaxed its atoms and period. It is one model, and a real interface has many structures. This stack's scavenging energies on an inner site of N are for the electrode's middle plane. ", "method": "Plane-wave PAW DFT, with waves that fade out about a cutoff of 510 eV and end at 561, a shifted 2×2×1 k-mesh and 0.2 eV of Gaussian smearing, extrapolated to none. The meta-GGA r²SCAN relaxed all the atoms. The screened hybrid HSE06, the meta-GGA LAK and the GGA PBEsol are single points on its structures. Each functional's last run had a search for lower electronic states, and a free spin unless a note says otherwise. A hybrid gives the oxide the widest gap of these, and is the least suited to the metal. The learned potential PET-MAD relaxed 14 starts at this site. r²SCAN relaxed 2 of the resulting forms. Before r²SCAN's lowest form was chosen, another learned potential relaxed 64 distortions of the best so far, and r²SCAN relaxed 3 of the new forms that it gave. The lattice is the clean stack's. Every formation energy includes r²SCAN's step to a 4×4×1 mesh, which is +0.01 eV. The oxide's band edges are its bulk's in the same functional, lined up by the potential at its inner atoms. The cell is neutral, so any charge on the defect comes from the electrodes, whose Fermi level sets it. Every value is for this cell's 9.2 × 10¹³ defects per cm², with no correction to a lone defect. Inside the oxide that density favours smaller charges, lowers a positive defect's levels and raises a negative one's. No value has vibrations or temperature.", "known_errors": "Against 10 measured barriers for electrons, in stacks with stoichiometric interfaces, HSE06 was 1.34 eV off on average (42% of their size), mostly too low. That failed our check, as it did no better between like cases than predicting no change. Against 8 measured barriers for electrons, in stacks with oxidised interfaces, HSE06 was 0.80 eV off on average (25% of their size), mostly too low. That failed our check, as it did no better between like cases than predicting no change. A defect's shift of the barrier had the measured sign in 9 of 9 cases in HSE06, as a median over sites, though 7 of those medians were under 0.1 eV. No formation energy or size of a shift was checked. Where this model's barriers differ from a real gate's, a defect inside the oxide can take another charge there, and its energy differs by about its charge times that. In r²SCAN, doubling the cell's area (at one k-point) lowered the formation energies of charged defects inside the oxide by 0.07 to 0.21 eV in HfO₂ (four cases, averaging 3.5% of their mean size) and by 0.4 to 0.5 eV in SiO₂ (three, 23%). It moved two in amorphous Al₂O₃ by −0.1 and +0.7 eV, the second of which had rebuilt the small cell's glass, and two at an interface by up to 0.06 eV. A harder search, from other random starts, agreed within 0.02 eV in 22 of 23 sampled cases, and lowered one O vacancy in a glass by 1.4 eV (23%). Both used only PET-MAD. Further starts from another learned potential lowered 5 of 50 cases by over 0.1 eV, by a median of 0.4 eV (19%) and up to 4.8, and the method says whether this case had those. No search annealed, so a lower form can still be missed, above all in a glass.", "notes": ["The barrier's shift is this form's, and not the defect's in general. In r²SCAN another form, in which no atom has left its site, is 0.26 eV higher, and at this cell's density shifts it by +0.02 eV instead of +0.34.", "In PBEsol the oxide's inner atoms hold a little charge at the Fermi level, in the tails of the electrode's states or in states of their own."], "conventions": "A formation energy exchanges atoms with N₂ molecules and O₂ molecules. Edges and peaks count from the Fermi level, and the near atoms' places from the defect, with z rising through the oxide from interface 1 to 2. The barrier runs from the Fermi level to the oxide's conduction edge. The bands' shift fades towards a far electrode because the two are shorted. The barrier's shift follows that of the bands back to the nearer interface, and a positive one raises the electrode's effective work function. A peak is one in the density of Kohn–Sham states on the oxide's atoms near the defect, between −5 and +2.8 eV, and isn't a charge transition level. An orbital of both spins that lay wholly on those atoms would count as two states.", "the_site_in_the_clean_stack_in_r²SCAN": [{"atom": "O124", "bonds_angstrom": ["Zr 1.95", "Zr 2.03", "Ti 2.07"], "bader_charge": -1.3}], "electron_barrier_of_the_clean_interface_eV": {"HSE06": 0.57, "r²SCAN": 0.38, "PBEsol": 0.32}, "agreement_of_the_functionals": {"formation_energy": "the same sign in all, with a spread of 0.19 eV, or 6% of its mean size", "shift_of_the_barrier": "the same sign in all, with a spread of 0.10 eV, or 30% of its mean size"}, "relaxed_structure": {"r²SCAN": {"bonds_angstrom": {"N289": {"Zr130": 2.0, "Zr156": 2.05, "Zr136": 2.16}}, "new_bonds_between_host_atoms_angstrom": {"Zr129–O140": 2.13, "Zr129–O147": 2.68, "O142–Zr155": 2.19}, "broken_bonds_angstrom": {"O142–Zr156": 3.75}, "largest_move_of_a_host_atom_angstrom": {"within 5 Å": 1.45, "beyond": 0.66}, "near_atoms_angstrom": {"N289": [0.0, 0.0, 0.0], "Zr130": [-1.74, 0.05, -0.99], "Zr156": [0.81, 0.7, 1.75], "Zr136": [1.75, -0.71, -1.05], "O150": [2.33, -0.55, 0.92], "O142": [-2.76, -0.11, 0.95], "O128": [2.44, 1.18, -1.46], "O168": [-0.65, -0.26, 3.03], "O127": [-1.86, 2.15, -1.28], "O152": [1.95, 2.26, 0.92], "O149": [-0.82, -2.97, 1.16], "O126": [-2.45, -2.0, -1.32], "Zr157": [-2.23, -1.61, 2.28], "O125": [1.8, -2.87, -1.2], "Ti105": [0.0, -0.5, -3.57], "N98": [1.61, -3.49], "O164": [0.32, 2.54, 2.89]}}}, "other_minima_without_the_electronic_search": {"r²SCAN": [{"eV_higher": 0.17, "bonded_to": "four Zr"}, {"eV_higher": 0.26, "bonded_to": "two Zr and one Ti"}, {"eV_higher": 0.46, "bonded_to": "two Zr and one Ti"}, {"eV_higher": 0.61, "bonded_to": "two Zr and one Ti", "spin_in_the_oxide_muB": 0.8}]}, "electrons": {"HSE06": {"oxide_edges_nearest_the_defect_in_the_clean_stack_eV": {"valence": -4.65, "conduction": 0.56}, "those_edges_as_the_layer_of_defects_shifts_them_eV": {"valence": -4.37, "conduction": 0.84}, "peaks_that_it_adds_in_that_gap": [{"eV": -4.17, "state": "filled", "states_on_the_near_atoms": 2.3, "mostly_on": ["N289"]}, {"eV": -3.51, "state": "filled", "states_on_the_near_atoms": 1.8, "mostly_on": ["N289"]}, {"eV": -1.06, "state": "filled", "states_on_the_near_atoms": 0.4, "mostly_on": ["Zr136", "Zr130", "N289"]}], "bader_charges": {"N289": -1.71, "Zr130": 2.43, "Zr156": 2.65, "Zr136": 2.44}, "their_changes_from_the_clean_stack": {"Zr130": -0.15, "Zr156": -0.08, "Zr136": -0.2}, "spin_on_the_near_atoms_muB": 0.68, "shift_of_the_oxide's_bands_eV_by_distance_from_that_interface": {"5 Å": 0.27, "9 Å": 0.28, "11 Å": 0.21, "14 Å": 0.15, "17 Å": 0.11}}, "LAK": {"oxide_edges_nearest_the_defect_in_the_clean_stack_eV": {"valence": -3.9}, "those_edges_as_the_layer_of_defects_shifts_them_eV": {"valence": -3.66, "conduction": 0.62}, "peaks_that_it_adds_in_that_gap": [{"eV": -3.57, "state": "filled", "states_on_the_near_atoms": 1.9, "mostly_on": ["N289", "O142"]}, {"eV": -3.0, "state": "filled", "states_on_the_near_atoms": 1.8, "mostly_on": ["N289"]}, {"eV": -0.91, "state": "filled", "states_on_the_near_atoms": 0.4, "mostly_on": ["Zr136", "Zr130", "N289"]}], "bader_electrons_gained_by_the_electrode": -0.35, "bader_charges": {"N289": -1.7, "Zr130": 2.43, "Zr156": 2.64, "Zr136": 2.43}, "their_changes_from_the_clean_stack": {"Zr130": -0.15, "Zr156": -0.08, "Zr136": -0.21}, "spin_on_the_near_atoms_muB": 0.69, "shift_of_the_oxide's_bands_eV_by_distance_from_that_interface": {"5 Å": 0.24, "9 Å": 0.24, "11 Å": 0.17, "14 Å": 0.12, "17 Å": 0.09}}, "r²SCAN": {"oxide_edges_nearest_the_defect_in_the_clean_stack_eV": {"valence": -3.78, "conduction": 0.38}, "those_edges_as_the_layer_of_defects_shifts_them_eV": {"valence": -3.54, "conduction": 0.61}, "peaks_that_it_adds_in_that_gap": [{"eV": -2.9, "state": "filled", "states_on_the_near_atoms": 1.8, "mostly_on": ["N289"]}, {"eV": -0.75, "state": "filled", "states_on_the_near_atoms": 0.4, "mostly_on": ["Zr136", "Zr130", "N289"]}], "bader_charges": {"N289": -1.67, "Zr130": 2.39, "Zr156": 2.6, "Zr136": 2.4}, "their_changes_from_the_clean_stack": {"Zr130": -0.15, "Zr156": -0.08, "Zr136": -0.2}, "spin_on_the_near_atoms_muB": 0.58, "shift_of_the_oxide's_bands_eV_by_distance_from_that_interface": {"5 Å": 0.24, "9 Å": 0.24, "11 Å": 0.17, "14 Å": 0.12, "17 Å": 0.09}}, "PBEsol": {"oxide_edges_nearest_the_defect_in_the_clean_stack_eV": {"valence": -3.28, "conduction": 0.31}, "those_edges_as_the_layer_of_defects_shifts_them_eV": {"valence": -3.08, "conduction": 0.51}, "peaks_that_it_adds_in_that_gap": [{"eV": -2.57, "state": "filled", "states_on_the_near_atoms": 1.8, "mostly_on": ["N289"]}, {"eV": -0.11, "state": "at the Fermi level", "states_on_the_near_atoms": 0.5, "mostly_on": ["Zr136", "Zr130", "N289"]}], "bader_electrons_gained_by_the_electrode": -0.3, "bader_charges": {"N289": -1.59, "Zr130": 2.27, "Zr156": 2.49, "Zr136": 2.29}, "their_changes_from_the_clean_stack": {"Zr130": -0.15, "Zr156": -0.08, "Zr136": -0.19}, "spin_on_the_near_atoms_muB": 0.0, "shift_of_the_oxide's_bands_eV_by_distance_from_that_interface": {"5 Å": 0.2, "9 Å": 0.21, "11 Å": 0.14, "14 Å": 0.09, "17 Å": 0.06}}}, "run_times": ["search of the defect's forms with the learned potential PET-MAD (288 atoms): 186 s on 16 vCPUs (Intel Xeon).", "relaxation with r²SCAN (288 atoms): 156 s on 16 vCPUs (AMD EPYC).", "single point with r²SCAN, 5 runs (288 atoms): 542 to 1,246 s each on 32 vCPUs (AMD EPYC).", "relaxation with r²SCAN, 7 runs (288 atoms): 339 to 2,147 s each on 32 vCPUs (AMD EPYC, Intel Xeon).", "relaxations with a learned potential, and not DFT (288 atoms): 13 s on one shared H100.", "single point with HSE06, 2 runs (288 atoms): 272 to 288 s each on one H200.", "single point with LAK, 2 runs (288 atoms): 827 to 1,215 s each on 32 vCPUs (AMD EPYC, Intel Xeon).", "single point with PBEsol, 2 runs (288 atoms): 513 to 5,562 s each on 32 vCPUs (AMD EPYC, Intel Xeon)."]}